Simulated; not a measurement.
{"formula": "Ti3NbSn2N2", "space_group": "P3m1", "property": "Bader charges", "method": {"name": "r²SCAN, with Bader's analysis of the density", "program": "our DFT code", "known_error": "In our tests on over 100 crystals, our DFT code's and VASP's mean charges of an element differed by 0.01 e in the median, and by about 0.3 e at most, in perchlorates, where our DFT code's match a calculation with all the electrons."}, "notes": ["Sites are numbered by element in the order of the structure's list, and are given only where an element's atoms differ by 0.05 e or more.", "A Bader charge is not an oxidation state: in a salt it's usually smaller, and in an alloy it also counts how the atoms share the space.", "Our own script averages the atoms' charges, and gives any maximum of the density on a bond between two like atoms of a non-metal or metalloid to those atoms.", "Electrons between the atoms, as in an electride, count as an atom's unless the density has a maximum there.", "The values leave out spin–orbit coupling."], "structure": {"cell": {"a": 3.177, "c": 13.493}, "sites": [["Ti", "1a", 0, 0, 0], ["Ti", "1a", 0, 0, 0.3415], ["Ti", "1b", "1/3", "2/3", 0.495], ["Nb", "1b", "1/3", "2/3", 0.8377], ["Sn", "1a", 0, 0, 0.6655], ["Sn", "1b", "1/3", "2/3", 0.171], ["N", "1c", "2/3", "1/3", 0.4181], ["N", "1c", "2/3", "1/3", 0.9284]], "relaxed_in": "r²SCAN", "starting_structure": "a calculated one from the Open Quantum Materials Database"}, "values": {"mean_charges_e": {"Ti": 1.45, "Nb": 1.13, "Sn": -0.84, "N": -1.9}, "charges_of_unlike_sites_e": {"Sn1": -0.77, "Sn2": -0.91, "N1": -1.96, "N2": -1.84}, "mean_basin_volumes_Å3": {"Ti": 10.0, "Nb": 14.4, "Sn": 25.2, "N": 11.6}}, "ground_state": {"method": "r²SCAN", "program": "our DFT code", "energy_above_hull_meV_per_atom": 76, "magnetic_order": "none"}, "run_times": {"this_property": ["Our DFT code, r²SCAN single point with Bader charges (8 atoms, 972 k-points): 38 s on 4 vCPUs (Intel Xeon)."]}}